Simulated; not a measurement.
{"formula": "LaYNi2Ga2", "space_group": "P-3m1", "property": "Bader charges", "method": {"name": "r²SCAN, with Bader's analysis of the density", "program": "our DFT code", "known_error": "In our tests on over 100 crystals, our DFT code's and VASP's mean charges of an element differed by 0.01 e in the median, and by about 0.3 e at most, in perchlorates, where our DFT code's match a calculation with all the electrons."}, "notes": ["A Bader charge is not an oxidation state: in a salt it's usually smaller, and in an alloy it also counts how the atoms share the space.", "Our own script averages the atoms' charges, and gives any maximum of the density on a bond between two like atoms of a non-metal or metalloid to those atoms.", "Electrons between the atoms, as in an electride, count as an atom's unless the density has a maximum there."], "structure": {"cell": {"a": 4.269, "c": 7.553}, "sites": [["La", "1a", 0, 0, 0], ["Y", "1b", 0, 0, 0.5], ["Ni", "2d", "1/3", "2/3", 0.2787], ["Ga", "2d", "1/3", "2/3", 0.7244]], "relaxed_in": "r²SCAN", "starting_structure": "a calculated one from the Alexandria database"}, "values": {"mean_charges_e": {"La": 1.46, "Y": 1.65, "Ni": -0.93, "Ga": -0.63}, "mean_basin_volumes_Å3": {"La": 23.1, "Y": 15.0, "Ni": 19.7, "Ga": 20.8}}, "ground_state": {"method": "r²SCAN", "program": "our DFT code", "energy_above_hull_meV_per_atom": 62, "magnetic_order": "none"}, "run_times": {"this_property": ["Our DFT code, r²SCAN single point with Bader charges (6 atoms, 972 k-points): 20 s on 4 vCPUs (AMD EPYC)."]}}